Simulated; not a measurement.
{"formula": "MgIn2S4", "space_group": "Imma", "property": "relaxed structure and ground state", "method": {"name": "rVV10", "program": "VASP 6.6.1", "in_general": "The crystal is relaxed with density functional theory in VASP, a plane-wave PAW code, using rVV10, a nonlocal van der Waals functional, with spin. DFT starts from a learned potential's guess (PET-MAD or PET-OMat) where that lies near the starting structure, and from the starting structure too where the guess goes far. A few collinear magnetic orders are tried wherever a moment survives, and the relaxation keeps the starting symmetry unless such an order lowers it. All this is at 0 K, for perfectly ordered crystals, without zero-point energy, spin–orbit coupling or a Hubbard U. VASP gives the energies, forces and stresses, and our own optimiser moves the atoms and the cell, with the stress corrected for the finite cutoff.", "caveats": ["The real crystal is a cubic spinel that is mostly inverse, with Mg and In mixed on the octahedral sites. This is an ordered model of the wholly inverse one, in Imma, whose a and b axes lie at 45° to the cube's."]}, "structure": {"cell": {"a": 7.741, "b": 7.664, "c": 10.845}, "sites": [["Mg", "4a", 0, 0, 0], ["In", "4c", 0.25, 0.25, 0.25], ["In", "4e", 0, 0.25, 0.6152], ["S", "8h", 0, 0.0112, 0.24], ["S", "8i", 0.226, 0.25, 0.0075]], "relaxed_in": "rVV10", "starting_structure": "a guess, made by putting its elements into the structure of NiFe2O4 from the Materials Project", "before_relaxation": {"space_group": "Imma", "cell": {"a": 7.584, "b": 7.587, "c": 10.657}, "sites": [["Mg", "4a", 0, 0, 0], ["In", "4c", 0.25, 0.25, 0.25], ["In", "4e", 0, 0.25, 0.6225], ["S", "8h", 0, 0.0135, 0.2477], ["S", "8i", 0.2404, 0.25, 0.0084]]}}, "values": {"volume_Å3_per_atom": 22.98, "density_g_per_cm3": 3.95, "formation_energy_eV_per_atom": -0.878, "band_gap_eV": 0.76, "least_direct_gap_eV": 0.76, "magnetic_order": "none"}, "notes_on_the_results": {"notes": ["Relaxed MgIn₂S₄: space group Imma, 14 atoms in the primitive cell, 22.98 Å³ per atom, 3.95 g/cm³", "Neighbours: Mg has 6 S at 2.60 Å [MgS₆ octahedron, angles 85 to 95°]. In1 has 6 S (2 at 2.64 and 4 at 2.67 Å) [InS₆ octahedron, angles 85 to 95°]. In2 has 4 S (2 at 2.50 and 2 at 2.54 Å) [InS₄ tetrahedron, angles 104 to 116°]. S1 has 3 In (1 at 2.54 and 2 at 2.67 Å) and 1 Mg at 2.60 Å. S2 has 2 In at 2.50 and 2.64 Å and 2 Mg at 2.60 Å. The shortest Mg–Mg distance is 3.83 Å, Mg–In 3.84 Å and In–In 3.87 Å.", "Formation energy: −0.878 eV per atom, from hcp Mg (space group P6_3/mmc), fcc In (space group Fm-3m, not its usual form) and orthorhombic S₈ (space group Fddd).", "Magnetism: no moments survive from a start with parallel spins.", "Band gap (rVV10): 0.76 eV, direct, at Γ."]}, "run_times": {"this_calculation": ["The learned potential PET-MAD, first guess at the structure, which DFT may not use (14 atoms): 12 s on 4 vCPUs (Intel Xeon).", "VASP, rVV10 single point, 2 runs (14 atoms): 74 s (16 k-points, spin-polarised, light settings) and 6.3 min (72 k-points) on 16 vCPUs.", "The learned potential PET-OMat, finite-difference Hessian to precondition DFT's relaxation (14 atoms): 10 s on 4 vCPUs (AMD EPYC).", "VASP, rVV10 relaxation (14 atoms, 3×3×3 k-mesh, 3 steps): 3.7 min on 16 vCPUs (Intel Xeon).", "VASP, rVV10 single point with band energies (14 atoms, 72 k-points, bands at 125 k-points): 11 min on 16 vCPUs (AMD EPYC).", "Together these used 6.0 vCPU-hours."]}}